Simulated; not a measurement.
{"material": "amorphous Ge₁₃Sb₆Te₈₁", "family": "selector and phase-change alloys", "design": {"base": "Te", "second": "Sb", "second_percent": 6, "third": "Ge", "third_percent": 13, "fourth": null, "fourth_percent": 0}, "nominal_atomic_percent": {"Ge": 13.0, "Sb": 6.0, "Te": 81.0}, "method": "A learned potential (a NEP) cooled 6 melts of about 100 atoms (starting temperature 1200 K) at 0.7 K/ps, under 0.3 GPa, and another, PET-MAD, annealed them. r²SCAN+rVV10 then relaxed each glass's atoms and volume at 0 K. The melts were cooled under a load, which was chosen to bring six trial glasses near their measured densities. So fast a quench leaves more disorder than a real glass has, and the composition may really crystallise or unmix. VASP then calculated the cells in r²SCAN+rVV10 at one k-point, without spin. A cell counts as relaxed if no force is over 0.15 eV/Å. A learned potential proposes how the ions follow a strain or a field, and directions in which it slides are pinned. That can leave one cell's modulus a fifth too high. The moduli are Voigt's averages, an upper bound. Neighbours are counted within 0.4 Å of the sum of their covalent radii but not across four-membered rings, and their means are over the atoms. The mean bond length averages each kind of bond's median. The formation energy is from the elements' crystals and molecules, whose runs had their own cutoff and k-meshes, with no correction. The electrons' responses are plain r²SCAN's. The spectrum is of independent electrons on a finer mesh, with the empty bands raised by HSE06's shift. Tauc's line is fitted where α is 100,000 to 400,000 per cm. The index is at 1550 nm, from that spectrum alone. The index leaves out the defects' absorption, below the Tauc gap or under 0.25 eV in r²SCAN. A nearly gapless cell's index can be a fifth from the others'.", "check_against_measurements": {"summary": "Against measurements on chalcogenide films and glasses, this method's mean error, and its root-mean-square error in a change, were: density 3% low and 4% (32 cases, and 1 with no value); Young's modulus 14% low and 20% (32 cases); index 7% high and 11% (18 cases); dielectric constant κ 4% high and 24% (8 cases, and 2 with no value); Tauc gap 22% low and 29% (27 cases). Over amorphous materials of all sorts, they were 1% high and 2% for 50 bond lengths, and 1% high and 13% for 53 coordination numbers. Between like materials the Tauc gap did no better than predicting no change. There were too few cases to judge dielectric constant κ. No formation energy or thermal conductivity was compared.", "properties": {"density": {"bar": "met", "least_change_taken_as_resolved": "10%"}, "Young's modulus": {"bar": "missed, with an error in a change of 20%, against a bar of 13% and 44% for predicting no change", "least_change_taken_as_resolved": "22%"}, "refractive index": {"bar": "missed, with an error in a change of 11%, against a bar of 3.5% and 22% for predicting no change", "least_change_taken_as_resolved": "13%"}, "mean bond length": {"bar": "missed, with an error in a change of 2.7% among films, against a bar of 2% and 22% for predicting no change", "least_change_taken_as_resolved": "4%"}, "mean coordination number": {"bar": "missed, with an error in a change of 13% (15% among films), against a bar of 10% and 69% for predicting no change", "least_change_taken_as_resolved": "17%"}}, "failed": {"Tauc gap, between like materials": "an error in a change of 29%, against a bar of 9% and 24% for predicting no change"}}, "remarks": ["Tauc's line is fitted to the cells' mean r²SCAN spectrum of independent electrons, raised by that much, where α is 100,000 to 400,000 cm⁻¹."], "density_g_per_cm3": {"mean": 5.629, "standard_error": 0.033, "cells": 6}, "youngs_modulus_gpa": {"mean": 19.872, "standard_error": 0.599, "cells": 6}, "refractive_index": {"mean": 4.761, "standard_error": 0.17, "cells": 4}, "tauc_gap_ev": {"mean": 0.52, "standard_error": 0.026, "cells": 4}, "mean_coordination": {"mean": 2.513, "standard_error": 0.048, "cells": 6}, "mean_bond_length_angstrom": {"mean": 2.782, "standard_error": 0.008, "cells": 6}, "formation_energy_ev_per_atom": {"mean": 0.082, "standard_error": 0.002, "cells": 6}, "reuss_lower_bound_on_youngs_modulus_gpa": 17.966, "neighbours": {"Ge": {"Ge": {"number": 0.077, "median_distance_angstrom": 2.504}, "Te": {"number": 3.551, "median_distance_angstrom": 2.65}}, "Sb": {"Ge": {"number": 0.028, "median_distance_angstrom": 2.684}, "Te": {"number": 3.139, "median_distance_angstrom": 2.89}}, "Te": {"Ge": {"number": 0.57, "median_distance_angstrom": 2.65}, "Sb": {"number": 0.233, "median_distance_angstrom": 2.89}, "Te": {"number": 1.481, "median_distance_angstrom": 2.853}}}, "spectrum": {"note": "Near and below the gap it includes the defect states that so fast a quench leaves.", "photon_energy_ev": [0.5, 1.0, 1.5, 2.0, 2.5, 3.0, 3.5], "epsilon_2": [14.671, 9.762, 16.445, 20.45, 19.936, 16.93, 13.279]}, "notes_on_the_results": {"remarks": ["Cell 2 gave no response to a field. Its gap in r²SCAN is under 0.25 eV, which is too narrow for a finite field.", "Cell 3 gave no response to a field. Its gap in r²SCAN is under 0.25 eV, which is too narrow for a finite field.", "Cell 4 gave no response to a field. Its gap in r²SCAN is under 0.25 eV, which is too narrow for a finite field.", "HSE06's highest filled and lowest empty levels at Γ, which may be a defect's, lie 0.57, 0.38, 0.37, 0.29 eV apart in the cells. It puts the six levels on each side of the gap 0.27 eV further apart, on average, than r²SCAN does.", "The cells' own indices are 4.833, 4.378, 5.176, 4.643, and those cells' mean density is 5.661 g/cm³.", "These cells' mean spectrum absorbs at the index's wavelength (α is about 70,000 cm⁻¹), so that figure is the real part."]}, "run_times": ["melt and quench on a learned NEP in LAMMPS, and an anneal on PET-MAD-S 1.6, 6 runs (100 atoms): 604 to 1,083 s each on 4 vCPUs (AMD EPYC, Intel Xeon).", "r²SCAN+rVV10 relaxation in VASP, 6 runs (100 atoms): 1,095 to 2,800 s each on 16 vCPUs (AMD EPYC, Intel Xeon).", "r²SCAN response to a field in VASP (100 atoms): 2,198 s on 16 vCPUs (Intel Xeon).", "r²SCAN+rVV10 force constants in VASP (100 atoms): 685 s on 16 vCPUs (Intel Xeon).", "r²SCAN+rVV10 elastic constants in VASP, 6 runs (100 atoms): 974 to 2,271 s each on 16 vCPUs (AMD EPYC, Intel Xeon).", "HSE06 levels in VASP, 4 runs (100 atoms): 152 to 308 s each on 16 vCPUs (AMD EPYC, Intel Xeon).", "r²SCAN optical spectrum in VASP, 4 runs (100 atoms): 491 to 1,031 s each on 16 vCPUs (AMD EPYC, Intel Xeon).", "r²SCAN response to a field in VASP, with no result, 3 runs: 108 to 139 s each on 16 vCPUs (AMD EPYC)."]}